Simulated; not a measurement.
{"formula": "LiAgSrCl4", "space_group": "Imma", "property": "refractive index and optical absorption", "method": {"name": "r²SCAN+rVV10 by independent particles, moved to HSE06's gap, without excitons, local fields, phonons or spin–orbit coupling", "program": "dft", "known_error": "In our tests on 54 crystals with direct gaps over 1.2 eV, it missed the refractive index measured below the gap by 3% on average, while Abbe numbers were about a quarter too high, and absorption near the edge was often only half the measured."}, "notes": ["The onsets rest on HSE06's gap, which is too narrow in such halides, and leave out excitons, which lower a real edge and so take back part of that error. In our tests on five, that gap lay from 1.5 eV under the measured edge of absorption to 0.3 above it.", "The remaining notes are on the crystal's structure and ground state.", "r²SCAN+rVV10 puts Cu's and Ag's filled d levels too high, so such a compound's gap is typically 1 to 2 eV too narrow, and can close."], "values": {"refractive_index_at_long_wavelengths": 1.73, "electronic_permittivity": 3.0, "refractive_index_at_589_nm": 1.76, "refractive_index_at_589_nm_by_polarisation": {"along a": 1.73, "along b": 1.79, "along c": 1.75}, "birefringence_at_long_wavelengths": 0.05, "birefringence_at_589_nm": 0.055, "abbe_number": 41, "onset_of_direct_absorption_at_1_per_μm_eV": 4.98, "onset_above_band_gap_eV": 0.29, "onset_of_direct_absorption_at_10_per_μm_eV": 6.0, "direct_absorption_at_589_nm_per_μm": 0, "efficiency_of_an_ideal_solar_cell_0.5_μm_thick_by_direct_absorption_percent": 0.0}, "structure": {"cell": {"a": 7.547, "b": 8.432, "c": 10.954}, "sites": [["Li", "4c", 0.25, 0.25, 0.25], ["Ag", "4e", 0, 0.25, 0.6693], ["Sr", "4a", 0, 0, 0], ["Cl", "8h", 0, 0.0355, 0.2585], ["Cl", "8i", 0.2534, 0.25, 0.0089]], "relaxed_in": "r²SCAN+rVV10", "starting_structure": "a calculated one from the Alexandria database"}, "ground_state": {"method": "r²SCAN+rVV10", "program": "dft", "energy_above_hull_meV_per_atom": 86, "magnetic_order": "none"}, "notes_on_the_results": {"notes": ["Every transition is moved up by 1.05 eV, which makes the least direct gap 4.72 eV, as in HSE06. The band gap in HSE06 is 4.69 eV, and without phonons nothing is absorbed between the two.", "The transition across r²SCAN+rVV10's least direct gap, at Γ, is weak: its Kane energy 2|p|²/m is 0.51 eV, as a mean over polarisations (0.00 along a, 0.00 along b and 1.5 along c). The first transition at that point whose mean Kane energy is 1 eV or more lies 0.34 eV higher.", "Some polarisation reaches 1 per μm at 4.76 eV, and at 5.06 eV all of them do, a spread of 0.31 eV. By axis, it is first reached at 5.00 eV along a, 5.06 eV along b and 4.76 eV along c.", "Up to 12 eV, the mean ε₂, smoothed by 0.1 eV, has peaks of 3.5 at 8.6 eV and 4.3 at 11.4 eV."]}, "run_times": {"this_property": ["HSE06 single point with band energies (14 atoms, 16 k-points, bands at 4 k-points): 16 s on 16 vCPUs (Intel Xeon).", "r²SCAN+rVV10 single point with independent-particle optics (14 atoms, 48 k-points, 12-point k-mesh for the optics, 134 bands, k·p interpolation between the k-points): 53 s on 4 vCPUs (Intel Xeon).", "r²SCAN+rVV10 single point with independent-particle optics (14 atoms, 48 k-points, 1 k-point for the optics, 43 empty bands): 33 s on 4 vCPUs (Intel Xeon).", "Together these used 10 vCPU-minutes."]}}